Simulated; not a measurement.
{"formula": "Gd2V2O7", "space_group": "C2", "property": "effective masses", "method": {"name": "r²SCAN+U without spin–orbit coupling or phonons, as the bare bands' conductivity masses, averaged over each edge's carriers at 300 K", "program": "The DFT code and BoltzTraP2 26.3.1"}, "notes": ["A carrier's mass is the harmonic mean over directions.", "The distance to the next band is the least at one k-point, among the states within 0.1 eV of the edge.", "A density-of-states mass is that of one band with both spins which would hold as many carriers.", "Spin–orbit coupling on its heavy atoms can change the masses markedly.", "The moments are held in their order, which a real crystal may have lost at 300 K. Another order, even of nearly the same energy, can halve or double a heavy mass.", "These masses can depend strongly on the U, and with the same U two codes differed by a quarter in one of our tests. Real carriers in such a crystal may hop as small polarons, which are left out.", "Coordinates of k are in the reciprocal axes of the conventional cell.", "The remaining notes are on the crystal's structure and ground state.", "The crystal's structure is within 0.1 Å of space group C2/m.", "In our tests on oxides, the gap in r²SCAN with a U missed measured ones by 0.5 eV on average, and was about as often too wide as too narrow.", "r²SCAN+U can choose the wrong magnetic order, or give one to a crystal that really has none.", "With a U, an order of the d orbitals can distort a crystal far more than it really does."], "caution": "Some of these results are doubtful; see the notes after them.", "values": {"electron_mass_mₑ": 5.1, "electron_masses_by_direction_mₑ": {"at 24° from [101]": 4.0, "along b": 5.5, "at 7° from [10−1]": 6.2}, "electron_density_of_states_mass_mₑ": 8.1, "effective_density_of_conduction_states_at_300_K_per_cm3": 5.8e+20, "conduction_bottom_at": "zone-boundary point k = (0.5, 0.5, 0)", "distance_to_the_next_conduction_band_of_its_spin_eV": 0.01, "distance_to_the_conduction_bottom_of_the_other_spin_eV": 1.0, "hole_mass_mₑ": 4.3, "hole_masses_by_direction_mₑ": {"at 11° from [10−1]": 2.7, "along b": 6.0, "at 21° from the normal to the ab plane": 6.5}, "hole_density_of_states_mass_mₑ": 3.0, "effective_density_of_valence_states_at_300_K_per_cm3": 1.3e+20, "valence_top_at": "zone-boundary point k = (0, 1, 0.5)", "distance_to_the_next_valence_band_of_its_spin_eV": 0.04, "distance_to_the_valence_top_of_the_other_spin_eV": 2.59}, "structure": {"cell": {"a": 6.91, "b": 9.417, "c": 5.131, "beta": 101.19}, "sites": [["Gd", "2a", 0, 0, 0], ["Gd", "2a", 0, 0.3843, 0], ["V", "4c", 0.236, 0.6909, 0.4077], ["O", "2b", 0, 0.6897, 0.5], ["O", "4c", 0.0931, 0.1941, 0.2782], ["O", "4c", 0.2339, 0.5359, 0.2084], ["O", "4c", 0.236, 0.8526, 0.2179]], "relaxed_in": "r²SCAN+U (U = 1 eV on V)", "starting_structure": "a calculated one from the Alexandria database"}, "ground_state": {"method": "r²SCAN+U", "program": "dft", "energy_above_hull_meV_per_atom": 114, "magnetic_order": "ferrimagnetic", "kind_of_order_is_decided_in_this_method": false}, "notes_on_the_results": {"notes": ["HSE06 puts the conduction bottom near k = (0.33, 0, 0), so the electrons' masses may differ from these.", "The gap of these bands, 0.75 eV, is well under HSE06's, 2.40, but HSE06 can overstate the gaps of such compounds, so either may be the nearer.", "The remaining notes are on the crystal's structure and ground state.", "The crystal's relaxation began in space group C2/m with 11 atoms in the primitive cell, and didn't keep that symmetry.", "Another structure of this formula, one from the Materials Project in space group Fd-3m, lies 53 meV per atom below the crystal.", "The magnetic order is undecided, since the lowest states are too close to rank with confidence.", "The gap depends on the order: in r²SCAN+U and on the same k-points, another state, with opposed spins and no net moment, has a gap that is 0.16 eV wider."], "on_the_method": {"known_error": "We have no test on magnets or on bands as narrow as its electrons' and holes', whose masses depend strongly on the functional and the U, and whose real carriers often hop as small polarons."}}, "run_times": {"this_property": ["r²SCAN+U single point with band energies, 6 runs (11 atoms, 240 k-points, spin-polarised): from 24 s (bands at 109 k-points) to 49 s (bands at 300 k-points) on 16 vCPUs (AMD EPYC), summing to 3.5 min.", "BoltzTraP2, band interpolation and Boltzmann transport (11 atoms, 4 bands, 449 irreducible k-points): 8 s on 4 vCPUs (AMD EPYC).", "Together these used 57 vCPU-minutes."]}}